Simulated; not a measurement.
{"fragment": "CH3CH2C", "formula": "C3H5", "face": "Al₃Sc(111)", "about": "Part of a network of reactions for the thermal atomic layer deposition of Al3Sc on itself. The slab was cut from the crystal at rev-vdW-DF2's lattice (a = 4.094 Å), and is 7.3 Å thick, with its lowest 50% of atoms held and Al and Sc outermost. In rev-vdW-DF2 it had the lowest surface energy of 9 endings of 5 low-index faces that aren't polar, each in its smallest cell, at chemical potentials midway between those of the film's equilibria with its two neighbouring solids. In rev-vdW-DF2's tests of this slab with Cl, CO and an adatom, a finer k-mesh than the energies' moved an energy of adsorption by up to 0.03 eV (2.3%), a wider cell (where the site was the same) by 0.04 eV (2.8%), and more held layers by 0.11 eV (7.6%), where the percentages are of those energies' mean size.", "method": "Plane-wave PAW DFT. rev-vdW-DF2 made the structures and vibrations, from starts that learned potentials proposed, and r²SCAN+rVV10, optB88-vdW and RPBE are single points on those structures. optB88-vdW is close kin to rev-vdW-DF2, so their agreement shows little, and RPBE has no dispersion, so it binds large fragments too weakly. A star marks what is adsorbed. Each fragment is alone in its cell on a clean face, where a film that grows is crowded and rough. Energies are electronic, with no zero-point energy unless they say so. The slab is Al48Sc16, with its lowest 32 atoms held, in a cell of 1.16 nm² by 25 Å, with a dipole correction. Its k-mesh is 2×2 shifted for structures and 3×3 shifted for energies, which are extrapolated from a Gaussian smearing of 0.2 eV. Each energy had a search for lower electronic states. rev-vdW-DF2's also tested for a magnet, and the other methods have spin only where it found one. Free molecules and solids were relaxed in rev-vdW-DF2 too, in cells and meshes of their own, and each method has one cutoff for them and the slab. Atoms count as bonded within 1.22 times the sum of their covalent radii plus 0.1 Å, and hollows of different stacking aren't told apart. Wavenumbers are with the slab held still, so by the reduced mass the stretch of a bond to one of its atoms is too low, by up to about half where that atom is much the lighter.", "search": "The learned potential PET-MAD relaxed 112 starts, which were made by docking it at random sites. It then tried 64 changes to the lowest. Another learned potential relaxed 144 more starts. DFT relaxed 5 of the proposed structures.", "known_errors": ["Against 9 binding energies of H, O and small molecules on Ru, Rh and Ir, derived from measurements, the mean absolute error was 0.33 eV (29% of the mean size) in rev-vdW-DF2, 0.49 (43%) in r²SCAN+rVV10, 0.33 (29%) in optB88-vdW and 0.29 (25%) in RPBE. In rev-vdW-DF2, all of them were too strong. RPBE's error is mostly that of NH₃ and two alkanes, which it binds too weakly or not at all. In rev-vdW-DF2, 7 differences between them of over 0.2 eV (0.61 on average) were 25% off, and 100% had the right sign. So rev-vdW-DF2 missed our pass mark (0.2 eV and 25%, with differences under 50% off and 85% right in sign). Trends between faces are barely tested. No measured case had a halogen, a precursor or a large ligand, or was on Mo or a compound.", "A random 75 early fragments were searched again, about three times as hard and from another seed. In rev-vdW-DF2 that found a state over 0.1 eV lower (3% of a mean formation energy) in 6 of them, by at most 0.8 eV. The larger ones among them had had about 50 to 65 starts on PET-MAD, where later ones have 112."], "first_starts_that_became_something_else_on_PET-MAD": {"CH3CHCH*": 2}, "formation_energy_eV": {"reaction": "3 CH4(g) → CH3CH2C* + 3.5 H2(g)", "rev-vdW-DF2": 2.53, "r²SCAN+rVV10": 2.86, "optB88-vdW": 2.44, "RPBE": 3.52, "range": "1.08 eV, 38% of their mean size (0.42 eV without RPBE)", "signs": "agree"}, "in_rev-vdW-DF2": {"bonded": "C to 2 Al and 1 Sc; C to 1 Sc; H to 1 Sc", "bonds_to_the_slab_Å": {"C1–Al(s)": [1.97, 1.97], "C1–Sc(s)": [2.19], "C2–Sc(s)": [2.58], "H4–Sc(s)": [2.14]}, "own_bonds_Å": {"C1–C2": 1.5, "C2–H3": 1.1, "C2–H4": 1.16, "C2–C5": 1.53, "C5–H6": 1.1, "C5–H7": 1.1, "C5–H8": 1.1}, "bader_charge_e": -1.8, "bader_charges_e": {"C1": -1.74, "C2": 0.01, "H3": 0.01, "H4": -0.1, "C5": 0.03, "H6": 0.0, "H7": -0.02, "H8": -0.01}, "work_function_eV": {"clean": 4.43, "with_it": 4.26}, "d_band_centre_of_the_bonded_atoms_when_clean_eV": 1.95, "largest_move_of_a_slab_atom_Å": 0.19, "wavenumbers_cm-1": "88 90 172 245 251 376 423 552 744 905 1036 1043 1075 1236 1289 1349 1429 1433 1460 2343 2912 2929 2994 3013", "poses_and_their_eV_above_it_on_the_structures_mesh": [["C to 2 Al and 1 Sc; C to 1 Sc; H to 1 Sc", 0.0], ["C to 2 Al and 1 Sc", 0.07], ["C to 2 Al and 1 Sc; C to 1 Sc; H to 1 Sc", 0.11], ["C to 3 Al", 0.29]], "structure_Å": "C1 0.00 0.00 1.18; C2 0.84 -0.46 2.34; H3 1.26 0.40 2.89; H4 1.80 -1.01 2.01; C5 0.15 -1.41 3.32; H6 -0.71 -0.91 3.79; H7 -0.23 -2.31 2.79; H8 0.84 -1.74 4.11; Sc(s) 1.53 -0.90 -0.11; Al(s) -1.42 -0.90 0.16; Al(s) 0.06 1.67 0.14"}, "run_times": ["a search for a fragment's poses with the learned potential PET-MAD (72 atoms): 408 s on 16 vCPUs (AMD EPYC).", "relaxations with a learned potential, and not DFT (72 atoms): 20 s on one shared H100.", "rev-vdW-DF2 relaxation of a slab, 6 runs (64 to 72 atoms): 17 to 184 s each on 16 vCPUs (AMD EPYC).", "rev-vdW-DF2 single point on a slab, with a search for lower electronic states, 4 runs (64 to 72 atoms): 14 to 206 s each on 16 vCPUs (AMD EPYC).", "r²SCAN+rVV10 single point on a slab, with a search for lower electronic states, 2 runs (64 to 72 atoms): 59 to 122 s each on 16 vCPUs (AMD EPYC).", "optB88-vdW single point on a slab, with a search for lower electronic states, 2 runs (64 to 72 atoms): 23 to 37 s each on 16 vCPUs (AMD EPYC).", "RPBE single point on a slab, with a search for lower electronic states, 2 runs (64 to 72 atoms): 12 to 24 s each on 16 vCPUs (AMD EPYC).", "rev-vdW-DF2 force constants of an adsorbate by finite differences in the DFT code, 2 runs (72 atoms): 299 to 540 s each on 16 vCPUs (AMD EPYC, Intel Xeon)."]}